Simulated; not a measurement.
{"formula": "BaAl4As2O12", "space_group": "I4/m", "property": "refractive index and optical absorption", "method": {"name": "r²SCAN by independent particles, moved to HSE06's gap, without excitons, local fields, phonons or spin–orbit coupling", "program": "dft", "known_error": "In our tests on 54 crystals with direct gaps over 1.2 eV, it missed the refractive index measured below the gap by 3% on average, while Abbe numbers were about a quarter too high, and absorption near the edge was often only half the measured."}, "notes": ["The remaining notes are on the crystal's structure and ground state.", "The gap in r²SCAN is typically 20 to 30% too narrow, by our tests."], "structure": {"cell": {"a": 9.646, "c": 8.463}, "sites": [["Ba", "4e", 0, 0, 0.2157], ["Al", "16i", 0.1499, 0.337, 0.1653], ["As", "8h", 0.1672, 0.6505, 0], ["O", "8h", 0.1565, 0.1989, 0], ["O", "8h", 0.1613, 0.4641, 0], ["O", "16i", 0.0429, 0.6681, 0.1625], ["O", "16i", 0.153, 0.2049, 0.3387]], "relaxed_in": "r²SCAN", "starting_structure": "a guess, made by putting other elements into another crystal's structure, and relaxing or resizing it with learned potentials"}, "values": {"refractive_index_at_long_wavelengths": 1.78, "electronic_permittivity": 3.18, "refractive_index_at_589_nm": 1.8, "refractive_index_at_589_nm_by_polarisation": {"across c": 1.79, "along c": 1.82}, "birefringence_at_long_wavelengths": 0.022, "birefringence_at_589_nm": 0.021, "abbe_number": 66, "onset_of_direct_absorption_at_1_per_μm_eV": 6.41, "onset_above_band_gap_eV": 0.49, "onset_of_direct_absorption_at_10_per_μm_eV": 6.87, "direct_absorption_at_589_nm_per_μm": 0, "efficiency_of_an_ideal_solar_cell_0.5_μm_thick_by_direct_absorption_percent": 0.0}, "ground_state": {"method": "r²SCAN", "program": "dft", "energy_above_hull_meV_per_atom": 0, "magnetic_order": "none"}, "notes_on_the_results": {"notes": ["Every transition is moved up by 1.21 eV, which makes the least direct gap 5.92 eV, as in HSE06. That is also its band gap.", "The transition across r²SCAN's least direct gap, at Γ, is forbidden or nearly so: its Kane energy 2|p|²/m is under 0.01 eV. The first transition at that point whose mean Kane energy is 1 eV or more lies 0.48 eV higher.", "Direct absorption that is under 1 per μm, but can still matter in a thick piece, begins at the least direct gap of 5.92 eV.", "Some polarisation reaches 1 per μm at 6.40 eV, and at 6.77 eV all of them do, a spread of 0.37 eV. By axis, it is first reached at 6.40 eV across c and 6.77 eV along c.", "Up to 13 eV, the mean ε₂, smoothed, has peaks of 1.9 at 7.4 eV and 3.5 at 11.3 eV.", "The onsets share the error of HSE06's gap. In our tests on crystals other than halides to which it gave 4 to 6 eV, HSE06 missed 14 measured band gaps by 0.4 eV on average, nearly always too narrow, and 28 edges of absorption by as much, either way."]}, "run_times": {"this_property": ["HSE06 single point with band energies (38 atoms, 3×3×3 k-mesh, bands at 5 k-points): 47 s on 16 vCPUs (AMD EPYC).", "r²SCAN single point with independent-particle optics, 2 runs (38 atoms, 45 k-points): 31 s (1 k-point for the optics, 73 empty bands) and 11 min (104 empty bands) on 4 vCPUs (AMD EPYC).", "Together these used 59 vCPU-minutes."]}}